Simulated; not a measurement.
{"formula": "Y4Au3Si", "space_group": "Pmm2", "property": "relaxed structure and formation energy", "method": {"name": "r²SCAN", "program": "our DFT code", "known_error": "On alloys and other crystals with few anions or none in our tests, it missed measured formation enthalpies by 0.05 eV per atom and volumes by 1.5% on average. Its competing phases and elements may have used any of our builds. Put on one zero, their energies agreed within 0.13 meV per atom in nine of ten, but about one magnetic run in fifty ended in another state."}, "notes": ["A learned potential took the relaxation's first steps, and DFT finished it. No distortion of lower symmetry was looked for, except any that an order of spins or orbitals brings, so the crystal may be unstable against one.", "The values with spin–orbit coupling rest on a further run, with no atom moved. All the others leave it out. In our tests on six compounds, our DFT code and VASP differed by 0.01 eV per atom on average in the coupling's effect on the formation energy.", "The hull is built from a list of measured and predicted phases of these elements, in the same method. Most of those were relaxed by a learned potential and then loosely by DFT, which in a few left the potential's cell as it was.", "In our tests the cohesive energies of 22 transition metals missed by 0.4 eV per atom on average, and a compound carries its elements' errors in proportion.", "The states at the Fermi level are averaged over about 0.1 eV.", "A label such as Y1 counts that element's sites, in the structure's order.", "The formation energy is relative to hcp Y (ferromagnetic in r²SCAN, unlike the real metal; the moments lower that metal by about 40 meV per Y atom), fcc Au and diamond Si.", "Our list of phases has no other structure of this formula, so none was compared."], "values": {"formation_energy_eV_per_atom": -0.911, "energy_above_hull_meV_per_atom": 32, "cohesive_energy_eV_per_atom": 4.84, "band_gap_eV": 0.0, "states_at_fermi_level_per_eV_per_atom": 0.56, "unenhanced_sommerfeld_coefficient_mJ_per_K2_per_mol_of_atoms": 1.32, "density_g_per_cm3": 8.55, "volume_Å3_per_atom": 23.66, "magnetic_order": "none", "formation_energy_with_spin_orbit_eV_per_atom": -0.946, "band_gap_with_spin_orbit_eV": 0.0, "states_at_fermi_level_with_spin_orbit_per_eV_per_atom": 0.57, "dimensions_of_bonding": 3, "is_polar": true, "nearest_neighbours_Å": {"Au–Si": 2.79, "Au–Au": 2.95, "Y–Au": 2.99, "Y–Si": 3.0}, "neighbours": {"Y1": "4 Si at 3.00 Å and 3 Au (1 at 3.00 and 2 at 3.09 Å)", "Y2": "5 Au (4 at 3.00 and 1 at 3.03 Å) and 2 Si at 3.10 Å", "Y3": "7 Au (4 at 2.99, 1 at 3.08 and 2 at 3.24 Å)", "Y4": "6 Au (4 at 2.99 and 2 at 3.24 Å) and 1 Si at 3.05 Å", "Au1 and Au2": "2 Au at 2.95 Å and 7 Y at 2.99 to 3.24 Å", "Au3": "2 Si at 2.79 Å and 7 Y (4 at 3.00, 1 at 3.08 and 2 at 3.09 Å)", "Si": "2 Au at 2.79 Å and 7 Y (4 at 3.00, 1 at 3.05 and 2 at 3.10 Å)"}, "shortest_distances_of_other_pairs_Å": {"Y–Y": 3.72, "Si–Si": 3.95}, "lowest_mixture_of_other_formulas": [{"formula": "YAu", "space_group": "Cmcm", "share_of_atoms": 0.75, "formation_energy_eV_per_atom": -0.957, "structure_is_from": "the Materials Project"}, {"formula": "YSi", "space_group": "Cmcm", "share_of_atoms": 0.25, "formation_energy_eV_per_atom": -0.9, "structure_is_from": "the Materials Project"}], "energy_above_that_mixture_meV_per_atom": 32}, "structure": {"cell": {"a": 3.945, "b": 4.348, "c": 11.035}, "sites": [["Y", "1a", 0, 0, 0], ["Y", "1b", 0, 0.5, 0.2732], ["Y", "1c", 0.5, 0, 0.4949], ["Y", "1d", 0.5, 0.5, 0.7799], ["Au", "1a", 0, 0, 0.7278], ["Au", "1b", 0, 0.5, 0.5475], ["Au", "1c", 0.5, 0, 0.2158], ["Si", "1d", 0.5, 0.5, 0.0566]], "relaxed_in": "r²SCAN", "before_relaxation": {"source": "a guess, made by putting other elements into a known structure and scaling its cell", "space_group": "Pmm2", "cell": {"a": 3.887, "b": 4.48, "c": 10.945}, "sites": [["Y", "1a", 0, 0, 0], ["Y", "1b", 0, 0.5, 0.2768], ["Y", "1c", 0.5, 0, 0.4985], ["Y", "1d", 0.5, 0.5, 0.7781], ["Au", "1a", 0, 0, 0.7269], ["Au", "1b", 0, 0.5, 0.5499], ["Au", "1c", 0.5, 0, 0.2231], ["Si", "1d", 0.5, 0.5, 0.0512]]}}, "notes_on_the_results": {"notes": ["No lower state came from starting with parallel or opposed spins."]}, "run_times": {"relaxation_and_ground_state": ["The learned potential PET-MAD, first guess at the structure, which DFT may not use (8 atoms): 9 s on 4 vCPUs (AMD EPYC).", "Our DFT code, r²SCAN single point, 8 runs (8 atoms): from 11 s (168 k-points, light settings) to 27 s (432 k-points) on 4 vCPUs (AMD EPYC), summing to 2.7 min.", "Our DFT code, r²SCAN single point, 4 runs (16 atoms, spin-polarised, light settings): from 13 s (96 k-points) to 23 s (84 k-points) on 16 vCPUs (AMD EPYC), summing to 69 s.", "Our DFT code, r²SCAN relaxation (8 atoms, 210 k-points, 5 steps): 12 s on 16 vCPUs (AMD EPYC).", "Our DFT code, r²SCAN single point with band energies (8 atoms, 240 k-points, bands at 216 k-points): 14 s on 16 vCPUs (AMD EPYC).", "Our DFT code, r²SCAN single point with density of states (8 atoms, 120 k-points, 960-point k-mesh for the density of states): 12 s on 16 vCPUs (AMD EPYC).", "Our DFT code, r²SCAN+SOC single point with density of states (8 atoms, 120 k-points, 960-point k-mesh for the density of states): 33 s on 16 vCPUs (AMD EPYC).", "Together these used 49 vCPU-minutes."]}}